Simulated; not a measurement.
{"series": "on AlN(10-10), with one NH₂ on each top Al and one H on each top N: first AlEt₃ monomer binds at N–H and loses Et as C₂H₆; and in this step HY replaces the grafted group's Et with Y, releasing C₂H₆", "what_changes": "the molecule HY", "about": "These values are gathered from the members' own records, and the series may have further members that aren't given here. A pair of members is compared in the methods that have both. The methods disagree on it if two put it in opposite orders, each by more than any stated margin, and it's otherwise too close to tell if one is within that margin. Signs are counted likewise. A percentage is null where the mean size is within the margin. Agreement between methods doesn't show that they're right.", "quantities": [{"quantity": "the barrier from the lowest earlier minimum on the surface to the saddle, in eV", "methods_and_checks": ["Plane-wave PAW DFT on slabs in the DFT code, with no zero-point terms. A learned potential proposed the structures, r²SCAN+rVV10 converged them, and any other method is a single point on those. This sort of step missed our check against measurements. Against 4 measured apparent activation energies, of silanes with silica's OH and of water with Al–CH₃, with zero-point terms added, r²SCAN+rVV10 was off by 0.27 eV on average (31% of their mean size), and too low in 2. On the same structures the error was 0.26 eV (30%) in HSE06-D3(BJ), 0.28 eV (33%) in rev-vdW-DF2, 0.48 eV (56%) in RPBE. Of 5 differences over 0.3 eV between those cases, r²SCAN+rVV10 had the right sign in 3, and was off by 0.45 eV (55%) on average. One reference was measured in supercritical CO₂, and one is our slope through two measured rates. No barrier of a metal precursor, or on a nitride, was checked. As a rough test of energies, one molecule's ligand exchanges in r²SCAN+rVV10 released this share of a whole cycle's measured heat, which includes the film's condensation: 72% for Al₂O₃. RPBE has no dispersion term, so can put a state that dispersion binds, as it does a large adsorbed molecule, far too high. The methods' agreement is therefore also counted without it."], "members": [{"member": "NH₃", "note": "Its own record lists a doubt.", "r²SCAN+rVV10": 1.39, "HSE06-D3(BJ)": 1.51, "rev-vdW-DF2": 1.36, "RPBE": 1.07, "ωB97M-V": 1.6}, {"member": "N₂H₄", "r²SCAN+rVV10": 1.38, "HSE06-D3(BJ)": 1.49, "rev-vdW-DF2": 1.3, "RPBE": 0.9, "ωB97M-V": 1.65}], "agreement": {"margin": 0.03, "all methods but RPBE": {"on_each_member's_sign": {"agree": 2, "disagree": 0}, "on_each_pair's_order": {"agree": 0, "disagree": 1}}, "all methods": {"on_each_member's_sign": {"agree": 2, "disagree": 0}, "on_each_pair's_order": {"agree": 0, "disagree": 1}}, "HSE06-D3(BJ) against r²SCAN+rVV10": {"on_each_member's_sign": {"agree": 2, "disagree": 0}, "on_each_pair's_order": {"agree": 0, "disagree": 0, "too_close_to_tell": 1}, "mean_difference": 0.115, "mean_absolute_difference_as_percent_of_the_mean_size": 8.3, "mean_absolute_difference_in_changes_between_members_as_percent_of_their_mean_size": null}, "rev-vdW-DF2 against r²SCAN+rVV10": {"on_each_member's_sign": {"agree": 2, "disagree": 0}, "on_each_pair's_order": {"agree": 0, "disagree": 0, "too_close_to_tell": 1}, "mean_difference": -0.055, "mean_absolute_difference_as_percent_of_the_mean_size": 4.0, "mean_absolute_difference_in_changes_between_members_as_percent_of_their_mean_size": null}, "ωB97M-V against r²SCAN+rVV10": {"on_each_member's_sign": {"agree": 2, "disagree": 0}, "on_each_pair's_order": {"agree": 0, "disagree": 0, "too_close_to_tell": 1}, "mean_difference": 0.24, "mean_absolute_difference_as_percent_of_the_mean_size": 17.3, "mean_absolute_difference_in_changes_between_members_as_percent_of_their_mean_size": null}, "RPBE against r²SCAN+rVV10": {"on_each_member's_sign": {"agree": 2, "disagree": 0}, "on_each_pair's_order": {"agree": 0, "disagree": 0, "too_close_to_tell": 1}, "mean_difference": -0.4, "mean_absolute_difference_as_percent_of_the_mean_size": 28.9, "mean_absolute_difference_in_changes_between_members_as_percent_of_their_mean_size": null}}}, {"quantity": "the largest rise on the whole way from the reactants to the products, any desorption included, in eV", "methods_and_checks": ["Plane-wave PAW DFT on slabs in the DFT code, with no zero-point terms. A learned potential proposed the structures, r²SCAN+rVV10 converged them, and any other method is a single point on those. This sort of step missed our check against measurements. Against 4 measured apparent activation energies, of silanes with silica's OH and of water with Al–CH₃, with zero-point terms added, r²SCAN+rVV10 was off by 0.27 eV on average (31% of their mean size), and too low in 2. On the same structures the error was 0.26 eV (30%) in HSE06-D3(BJ), 0.28 eV (33%) in rev-vdW-DF2, 0.48 eV (56%) in RPBE. Of 5 differences over 0.3 eV between those cases, r²SCAN+rVV10 had the right sign in 3, and was off by 0.45 eV (55%) on average. One reference was measured in supercritical CO₂, and one is our slope through two measured rates. No barrier of a metal precursor, or on a nitride, was checked. As a rough test of energies, one molecule's ligand exchanges in r²SCAN+rVV10 released this share of a whole cycle's measured heat, which includes the film's condensation: 72% for Al₂O₃. RPBE has no dispersion term, so can put a state that dispersion binds, as it does a large adsorbed molecule, far too high. The methods' agreement is therefore also counted without it."], "members": [{"member": "NH₃", "note": "Its own record lists a doubt.", "r²SCAN+rVV10": 1.39, "HSE06-D3(BJ)": 1.51, "rev-vdW-DF2": 1.36, "RPBE": 1.07, "ωB97M-V": 1.6}, {"member": "N₂H₄", "r²SCAN+rVV10": 1.38, "HSE06-D3(BJ)": 1.49, "rev-vdW-DF2": 1.3, "RPBE": 0.9, "ωB97M-V": 1.65}], "agreement": {"margin": 0.03, "all methods but RPBE": {"on_each_member's_sign": {"agree": 2, "disagree": 0}, "on_each_pair's_order": {"agree": 0, "disagree": 1}}, "all methods": {"on_each_member's_sign": {"agree": 2, "disagree": 0}, "on_each_pair's_order": {"agree": 0, "disagree": 1}}, "HSE06-D3(BJ) against r²SCAN+rVV10": {"on_each_member's_sign": {"agree": 2, "disagree": 0}, "on_each_pair's_order": {"agree": 0, "disagree": 0, "too_close_to_tell": 1}, "mean_difference": 0.115, "mean_absolute_difference_as_percent_of_the_mean_size": 8.3, "mean_absolute_difference_in_changes_between_members_as_percent_of_their_mean_size": null}, "rev-vdW-DF2 against r²SCAN+rVV10": {"on_each_member's_sign": {"agree": 2, "disagree": 0}, "on_each_pair's_order": {"agree": 0, "disagree": 0, "too_close_to_tell": 1}, "mean_difference": -0.055, "mean_absolute_difference_as_percent_of_the_mean_size": 4.0, "mean_absolute_difference_in_changes_between_members_as_percent_of_their_mean_size": null}, "ωB97M-V against r²SCAN+rVV10": {"on_each_member's_sign": {"agree": 2, "disagree": 0}, "on_each_pair's_order": {"agree": 0, "disagree": 0, "too_close_to_tell": 1}, "mean_difference": 0.24, "mean_absolute_difference_as_percent_of_the_mean_size": 17.3, "mean_absolute_difference_in_changes_between_members_as_percent_of_their_mean_size": null}, "RPBE against r²SCAN+rVV10": {"on_each_member's_sign": {"agree": 2, "disagree": 0}, "on_each_pair's_order": {"agree": 0, "disagree": 0, "too_close_to_tell": 1}, "mean_difference": -0.4, "mean_absolute_difference_as_percent_of_the_mean_size": 28.9, "mean_absolute_difference_in_changes_between_members_as_percent_of_their_mean_size": null}}}, {"quantity": "the saddle's energy from the gas, in eV", "methods_and_checks": ["Plane-wave PAW DFT on slabs in the DFT code, with no zero-point terms. A learned potential proposed the structures, r²SCAN+rVV10 converged them, and any other method is a single point on those. This sort of step missed our check against measurements. Against 4 measured apparent activation energies, of silanes with silica's OH and of water with Al–CH₃, with zero-point terms added, r²SCAN+rVV10 was off by 0.27 eV on average (31% of their mean size), and too low in 2. On the same structures the error was 0.26 eV (30%) in HSE06-D3(BJ), 0.28 eV (33%) in rev-vdW-DF2, 0.48 eV (56%) in RPBE. Of 5 differences over 0.3 eV between those cases, r²SCAN+rVV10 had the right sign in 3, and was off by 0.45 eV (55%) on average. One reference was measured in supercritical CO₂, and one is our slope through two measured rates. No barrier of a metal precursor, or on a nitride, was checked. As a rough test of energies, one molecule's ligand exchanges in r²SCAN+rVV10 released this share of a whole cycle's measured heat, which includes the film's condensation: 72% for Al₂O₃. RPBE has no dispersion term, so can put a state that dispersion binds, as it does a large adsorbed molecule, far too high. The methods' agreement is therefore also counted without it."], "members": [{"member": "NH₃", "note": "Its own record lists a doubt.", "r²SCAN+rVV10": 0.96, "HSE06-D3(BJ)": 1.09, "rev-vdW-DF2": 0.98, "RPBE": 1.08, "ωB97M-V": 1.18}, {"member": "N₂H₄", "r²SCAN+rVV10": 0.84, "HSE06-D3(BJ)": 0.96, "rev-vdW-DF2": 0.81, "RPBE": 0.91, "ωB97M-V": 1.12}], "agreement": {"margin": 0.03, "all methods but RPBE": {"on_each_member's_sign": {"agree": 2, "disagree": 0}, "on_each_pair's_order": {"agree": 1, "disagree": 0}}, "all methods": {"on_each_member's_sign": {"agree": 2, "disagree": 0}, "on_each_pair's_order": {"agree": 1, "disagree": 0}}, "HSE06-D3(BJ) against r²SCAN+rVV10": {"on_each_member's_sign": {"agree": 2, "disagree": 0}, "on_each_pair's_order": {"agree": 1, "disagree": 0}, "mean_difference": 0.125, "mean_absolute_difference_as_percent_of_the_mean_size": 13.9, "mean_absolute_difference_in_changes_between_members_as_percent_of_their_mean_size": 8.3}, "rev-vdW-DF2 against r²SCAN+rVV10": {"on_each_member's_sign": {"agree": 2, "disagree": 0}, "on_each_pair's_order": {"agree": 1, "disagree": 0}, "mean_difference": -0.005, "mean_absolute_difference_as_percent_of_the_mean_size": 2.8, "mean_absolute_difference_in_changes_between_members_as_percent_of_their_mean_size": 41.7}, "ωB97M-V against r²SCAN+rVV10": {"on_each_member's_sign": {"agree": 2, "disagree": 0}, "on_each_pair's_order": {"agree": 1, "disagree": 0}, "mean_difference": 0.25, "mean_absolute_difference_as_percent_of_the_mean_size": 27.8, "mean_absolute_difference_in_changes_between_members_as_percent_of_their_mean_size": 50.0}, "RPBE against r²SCAN+rVV10": {"on_each_member's_sign": {"agree": 2, "disagree": 0}, "on_each_pair's_order": {"agree": 1, "disagree": 0}, "mean_difference": 0.095, "mean_absolute_difference_as_percent_of_the_mean_size": 10.6, "mean_absolute_difference_in_changes_between_members_as_percent_of_their_mean_size": 41.7}}}, {"quantity": "the adsorption energy, in eV", "methods_and_checks": ["Plane-wave PAW DFT on slabs in the DFT code, with no zero-point terms. A learned potential proposed the structures, r²SCAN+rVV10 converged them, and any other method is a single point on those. This sort of step missed our check against measurements. Against 4 measured apparent activation energies, of silanes with silica's OH and of water with Al–CH₃, with zero-point terms added, r²SCAN+rVV10 was off by 0.27 eV on average (31% of their mean size), and too low in 2. On the same structures the error was 0.26 eV (30%) in HSE06-D3(BJ), 0.28 eV (33%) in rev-vdW-DF2, 0.48 eV (56%) in RPBE. Of 5 differences over 0.3 eV between those cases, r²SCAN+rVV10 had the right sign in 3, and was off by 0.45 eV (55%) on average. One reference was measured in supercritical CO₂, and one is our slope through two measured rates. No barrier of a metal precursor, or on a nitride, was checked. As a rough test of energies, one molecule's ligand exchanges in r²SCAN+rVV10 released this share of a whole cycle's measured heat, which includes the film's condensation: 72% for Al₂O₃. RPBE has no dispersion term, so can put a state that dispersion binds, as it does a large adsorbed molecule, far too high. The methods' agreement is therefore also counted without it."], "members": [{"member": "NH₃", "note": "Its own record lists a doubt.", "r²SCAN+rVV10": -0.43, "HSE06-D3(BJ)": -0.42, "rev-vdW-DF2": -0.38, "RPBE": 0.02, "ωB97M-V": -0.42}, {"member": "N₂H₄", "r²SCAN+rVV10": -0.54, "HSE06-D3(BJ)": -0.53, "rev-vdW-DF2": -0.49, "RPBE": 0.01, "ωB97M-V": -0.53}], "agreement": {"margin": 0.03, "all methods but RPBE": {"on_each_member's_sign": {"agree": 2, "disagree": 0}, "on_each_pair's_order": {"agree": 1, "disagree": 0}}, "all methods": {"on_each_member's_sign": {"agree": 0, "disagree": 0, "too_close_to_tell": 2}, "on_each_pair's_order": {"agree": 0, "disagree": 0, "too_close_to_tell": 1}}, "HSE06-D3(BJ) against r²SCAN+rVV10": {"on_each_member's_sign": {"agree": 2, "disagree": 0}, "on_each_pair's_order": {"agree": 1, "disagree": 0}, "mean_difference": 0.01, "mean_absolute_difference_as_percent_of_the_mean_size": 2.1, "mean_absolute_difference_in_changes_between_members_as_percent_of_their_mean_size": 0.0}, "rev-vdW-DF2 against r²SCAN+rVV10": {"on_each_member's_sign": {"agree": 2, "disagree": 0}, "on_each_pair's_order": {"agree": 1, "disagree": 0}, "mean_difference": 0.05, "mean_absolute_difference_as_percent_of_the_mean_size": 10.3, "mean_absolute_difference_in_changes_between_members_as_percent_of_their_mean_size": 0.0}, "ωB97M-V against r²SCAN+rVV10": {"on_each_member's_sign": {"agree": 2, "disagree": 0}, "on_each_pair's_order": {"agree": 1, "disagree": 0}, "mean_difference": 0.01, "mean_absolute_difference_as_percent_of_the_mean_size": 2.1, "mean_absolute_difference_in_changes_between_members_as_percent_of_their_mean_size": 0.0}, "RPBE against r²SCAN+rVV10": {"on_each_member's_sign": {"agree": 0, "disagree": 0, "too_close_to_tell": 2}, "on_each_pair's_order": {"agree": 0, "disagree": 0, "too_close_to_tell": 1}, "mean_difference": 0.5, "mean_absolute_difference_as_percent_of_the_mean_size": 103.1, "mean_absolute_difference_in_changes_between_members_as_percent_of_their_mean_size": 90.9}}}, {"quantity": "the reaction energy, in eV", "methods_and_checks": ["Plane-wave PAW DFT on slabs in the DFT code, with no zero-point terms. A learned potential proposed the structures, r²SCAN+rVV10 converged them, and any other method is a single point on those. This sort of step missed our check against measurements. Against 4 measured apparent activation energies, of silanes with silica's OH and of water with Al–CH₃, with zero-point terms added, r²SCAN+rVV10 was off by 0.27 eV on average (31% of their mean size), and too low in 2. On the same structures the error was 0.26 eV (30%) in HSE06-D3(BJ), 0.28 eV (33%) in rev-vdW-DF2, 0.48 eV (56%) in RPBE. Of 5 differences over 0.3 eV between those cases, r²SCAN+rVV10 had the right sign in 3, and was off by 0.45 eV (55%) on average. One reference was measured in supercritical CO₂, and one is our slope through two measured rates. No barrier of a metal precursor, or on a nitride, was checked. As a rough test of energies, one molecule's ligand exchanges in r²SCAN+rVV10 released this share of a whole cycle's measured heat, which includes the film's condensation: 72% for Al₂O₃. RPBE has no dispersion term, so can put a state that dispersion binds, as it does a large adsorbed molecule, far too high. The methods' agreement is therefore also counted without it."], "members": [{"member": "NH₃", "note": "Its own record lists a doubt.", "r²SCAN+rVV10": -1.29, "HSE06-D3(BJ)": -1.24, "rev-vdW-DF2": -1.24, "RPBE": -1.39, "ωB97M-V": -1.23}, {"member": "N₂H₄", "note": "In RPBE another of its products lies lower.", "r²SCAN+rVV10": -1.3, "HSE06-D3(BJ)": -1.23, "rev-vdW-DF2": -1.25, "RPBE": -1.24, "ωB97M-V": -1.23}], "agreement": {"margin": 0.03, "all methods but RPBE": {"on_each_member's_sign": {"agree": 2, "disagree": 0}, "on_each_pair's_order": {"agree": 0, "disagree": 0, "too_close_to_tell": 1}}, "all methods": {"on_each_member's_sign": {"agree": 2, "disagree": 0}, "on_each_pair's_order": {"agree": 0, "disagree": 0, "too_close_to_tell": 1}}, "HSE06-D3(BJ) against r²SCAN+rVV10": {"on_each_member's_sign": {"agree": 2, "disagree": 0}, "on_each_pair's_order": {"agree": 0, "disagree": 0, "too_close_to_tell": 1}, "mean_difference": 0.06, "mean_absolute_difference_as_percent_of_the_mean_size": 4.6, "mean_absolute_difference_in_changes_between_members_as_percent_of_their_mean_size": null}, "rev-vdW-DF2 against r²SCAN+rVV10": {"on_each_member's_sign": {"agree": 2, "disagree": 0}, "on_each_pair's_order": {"agree": 0, "disagree": 0, "too_close_to_tell": 1}, "mean_difference": 0.05, "mean_absolute_difference_as_percent_of_the_mean_size": 3.9, "mean_absolute_difference_in_changes_between_members_as_percent_of_their_mean_size": null}, "ωB97M-V against r²SCAN+rVV10": {"on_each_member's_sign": {"agree": 2, "disagree": 0}, "on_each_pair's_order": {"agree": 0, "disagree": 0, "too_close_to_tell": 1}, "mean_difference": 0.065, "mean_absolute_difference_as_percent_of_the_mean_size": 5.0, "mean_absolute_difference_in_changes_between_members_as_percent_of_their_mean_size": null}, "RPBE against r²SCAN+rVV10": {"on_each_member's_sign": {"agree": 2, "disagree": 0}, "on_each_pair's_order": {"agree": 0, "disagree": 0, "too_close_to_tell": 1}, "mean_difference": -0.02, "mean_absolute_difference_as_percent_of_the_mean_size": 6.2, "mean_absolute_difference_in_changes_between_members_as_percent_of_their_mean_size": null}}}]}